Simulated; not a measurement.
{"formula": "Ta5NbC6", "space_group": "C2/m", "property": "electric field gradients and quadrupole couplings", "method": {"name": "r²SCAN", "program": "dft", "known_error": "In our tests on 74 crystals, 83 quadrupole couplings of various elements lay typically 10% from the measured ones, and within 25% four times in five, though small ones can be far off."}, "notes": ["The gradients are for atoms at rest. Vzz is the tensor's principal value of largest size. A coupling is the size of eQVzz/h, for the isotope's tabulated quadrupole moment Q (Stone, IAEA, INDC(NDS)-0833, 2021). A site's number counts its element's sites in the structure's order.", "Spin–orbit coupling is left out, which can move the gradients at and beside Ta. In our tests it moved some heavy elements' by next to nothing, and Bi's in Bi₂Se₃ by over half."], "caution": "Some of these results are doubtful; see the notes after them.", "structure": {"cell": {"a": 5.469, "b": 9.472, "c": 5.471, "beta": 109.49}, "sites": [["Ta", "2a", 0, 0, 0], ["Ta", "4g", 0, 0.3347, 0], ["Ta", "4h", 0, 0.1659, 0.5], ["Nb", "2d", 0, 0.5, 0.5], ["C", "4i", 0.2479, 0, 0.7518], ["C", "8j", 0.2481, 0.1683, 0.2485]], "relaxed_in": "r²SCAN", "starting_structure": "a calculated one from the Alexandria database"}, "values": {"sites": {"Ta1": {"Vzz_1e21_V_per_m2": -3.24, "asymmetry": 0.11, "isotope": "181Ta", "quadrupole_coupling_size_MHz": 248, "highest_NQR_line_MHz": 53.1}, "Ta2": {"Vzz_1e21_V_per_m2": 2.02, "asymmetry": 0.06, "isotope": "181Ta", "quadrupole_coupling_size_MHz": 155, "highest_NQR_line_MHz": 33.1}, "Ta3": {"Vzz_1e21_V_per_m2": 0.44, "asymmetry": 0.93, "isotope": "181Ta", "quadrupole_coupling_size_MHz": 34.1, "highest_NQR_line_MHz": 6.62}, "Nb": {"Vzz_1e21_V_per_m2": -0.17, "asymmetry": 0.75, "Vzz_axis": "towards a neighbouring C", "isotope": "93Nb", "quadrupole_coupling_size_MHz": 1.35, "highest_NQR_line_MHz": 0.215}, "C1": {"Vzz_1e21_V_per_m2": 0.13, "asymmetry": 0.63}, "C2": {"Vzz_1e21_V_per_m2": 0.07, "asymmetry": 0.69}}}, "ground_state": {"method": "r²SCAN", "program": "dft", "energy_above_hull_meV_per_atom": 5, "magnetic_order": "none"}, "notes_on_the_results": {"notes": ["At Nb, a coarser mesh of k-points changes the gradient by 12%.", "By Löwdin's projections, Nb's d orbitals hold 3.97 electrons, and dxy + dx²−y² − (dxz + dyz)/2 − dz² is −0.02, with z along the axis of Vzz. These counts move charge from anions to cations, so they compare only between sites with like neighbours, and to about 0.03 electron. A positive imbalance makes Vzz more positive, but uneven p orbitals, which aren't counted, often outweigh it.", "At Ta1, Ta2, Ta3, C1 and C2, a coarser mesh of k-points may change the gradient by up to a quarter, or by 0.04 × 10²¹ V/m² where it is small.", "Where the asymmetry is near 1, Vzz's sign and axis say little."]}, "run_times": {"this_property": ["r²SCAN single point with electric field gradients, 2 runs (12 atoms): 8 s (9×9×9 k-mesh) and 11 s (1,584 k-points) on 16 vCPUs (AMD EPYC).", "r²SCAN single point (12 atoms, 9×9×9 k-mesh): 12 s on 16 vCPUs (AMD EPYC).", "Together these used 8.3 vCPU-minutes."]}}